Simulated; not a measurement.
{"formula": "RbKMoS4", "space_group": "P2_1/m", "property": "relaxed structure and formation energy", "method": {"name": "r²SCAN+rVV10", "program": "dft"}, "notes": ["A learned potential took the relaxation's first steps, and DFT finished it. No distortion of lower symmetry was looked for, except any that an order of spins or orbitals brings, so the crystal may be unstable against one.", "The hull is built from a list of measured and predicted phases of these elements, in the same method. Most of those were relaxed by a learned potential and then loosely by DFT, which in a few left the potential's cell as it was.", "In our tests the cohesive energies of 22 transition metals missed by 0.4 eV per atom on average, and a compound carries its elements' errors in proportion.", "A label such as S1 counts that element's sites, in the structure's order.", "The formation energy is relative to bcc Rb, bcc K, bcc Mo and orthorhombic S₈.", "Our list of phases has no other structure of this formula, so none was compared.", "The gap in r²SCAN+rVV10 is typically 20 to 30% too narrow, by our tests."], "structure": {"cell": {"a": 6.455, "b": 6.859, "c": 9.632, "beta": 111.12}, "sites": [["Rb", "2e", 0.1266, 0.25, 0.3905], ["K", "2e", 0.2993, 0.25, 0.9889], ["Mo", "2e", 0.6661, 0.25, 0.7746], ["S", "2e", 0.8235, 0.25, 0.0197], ["S", "2e", 0.9167, 0.25, 0.6706], ["S", "4f", 0.4544, 0.5059, 0.7038]], "relaxed_in": "r²SCAN+rVV10", "before_relaxation": {"source": "a calculated one from the Alexandria database", "space_group": "P2_1/m", "cell": {"a": 6.781, "b": 7.028, "c": 9.811, "beta": 109.98}, "sites": [["Rb", "2e", 0.1603, 0.25, 0.4034], ["K", "2e", 0.2933, 0.25, 0.9806], ["Mo", "2e", 0.68, 0.25, 0.7823], ["S", "2e", 0.8311, 0.25, 0.0209], ["S", "2e", 0.9158, 0.25, 0.673], ["S", "4f", 0.4768, 0.5015, 0.7168]]}}, "values": {"formation_energy_eV_per_atom": -1.121, "energy_above_hull_meV_per_atom": 1, "cohesive_energy_eV_per_atom": 3.99, "band_gap_eV": 1.79, "gap_is_direct": false, "least_direct_gap_eV": 1.83, "density_g_per_cm3": 2.91, "volume_Å3_per_atom": 28.42, "magnetic_order": "none", "dimensions_of_bonding": 3, "is_polar": false, "nearest_neighbours_Å": {"Mo–S": 2.18, "K–S": 3.17, "Rb–S": 3.4}, "neighbours": {"Rb": "10 S at 3.40 to 3.90 Å", "K": "9 S at 3.17 to 3.69 Å and 1 Mo at 3.66 Å", "Mo": "4 S (2 at 2.18, 1 at 2.19 and 1 at 2.21 Å) [MoS₄ tetrahedron]", "S1": "1 Mo at 2.21 Å, 4 K (1 at 3.19, 1 at 3.29 and 2 at 3.51 Å) and 1 Rb at 3.40 Å", "S2": "1 Mo at 2.19 Å, 1 K at 3.17 Å and 3 Rb (1 at 3.43 and 2 at 3.47 Å)", "S3": "1 Mo at 2.18 Å, 2 K at 3.27 and 3.69 Å and 3 Rb (1 at 3.47, 1 at 3.57 and 1 at 3.90 Å)"}, "lowest_mixture_of_other_formulas": [{"formula": "K2MoS4", "space_group": "Pnma", "share_of_atoms": 0.5, "formation_energy_eV_per_atom": -1.107, "structure_is_from": "the Materials Project"}, {"formula": "Rb2MoS4", "space_group": "Pnma", "share_of_atoms": 0.5, "formation_energy_eV_per_atom": -1.137, "structure_is_from": "the Materials Project"}], "energy_above_that_mixture_meV_per_atom": 1}, "notes_on_the_results": {"notes": ["No moments survive from a start with parallel spins.", "The band gap is indirect, from the zone-boundary point k = (0.5, 0, 0) to a point near k = (0.15, 0, −0.23). The least direct gap lies at a point near k = (0.44, 0, −0.37). Here k is in the reciprocal axes of the conventional cell."], "on_the_method": {"known_error": "On compounds with a large volume per atom in our tests, it missed measured formation enthalpies by 0.06 eV per atom and volumes by 1.7% on average. Its competing phases and elements may have used any of our builds. Put on one zero, their energies agreed within 0.13 meV per atom in nine of ten, but about one magnetic run in fifty ended in another state."}}, "run_times": {"relaxation_and_ground_state": ["The learned potential PET-MAD, first guess at the structure, which DFT may not use (14 atoms): 11 s on 4 vCPUs (Intel Xeon).", "r²SCAN+rVV10 single point (14 atoms, 24 k-points, spin-polarised): 17 s on 4 vCPUs (AMD EPYC).", "r²SCAN+rVV10 single point (14 atoms, 96 k-points): 7 s on 16 vCPUs (AMD EPYC).", "r²SCAN+rVV10 relaxation (14 atoms, 24 k-points, 7 steps): 8 s on 16 vCPUs (AMD EPYC).", "r²SCAN+rVV10 single point with band energies, 3 runs (14 atoms, 24 k-points): from 5 s (bands at 40 k-points) to 9 s (bands at 85 k-points) on 16 vCPUs (AMD EPYC), summing to 20 s.", "r²SCAN+rVV10 single point with band energies (14 atoms, 24 k-points, bands at 10 k-points): 13 s on 4 vCPUs (Intel Xeon).", "Together these used 12 vCPU-minutes."]}}